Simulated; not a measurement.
{"formula": "Y2V2O7", "space_group": "P-1", "property": "lattice thermal conductivity", "of": {"temperature_K": 600}, "method": {"name": "the phonons' Boltzmann equation with three-phonon, four-phonon and isotope scattering but none by spins, and wave-like tunnelling between branches, on forces from r²SCAN+U", "program": "The DFT code, phono3py 4.13 and FourPhonon 1.3, with our own scripts for the force constants", "known_error": "In our test of r²SCAN near 300 K on 44 crystals that are bonded in three dimensions, it lay typically 13% above single crystals' measured values and 50% above polycrystals', and one in ten was off by a factor of 2. None of those was a metal or a magnet, or held hydrogen."}, "notes": ["The crystal is taken as perfectly ordered, and any mixing of its elements on one kind of site, as in a solid solution, would usually lower the conductivity, and greatly if their masses differ widely.", "The conductivity is a mean over directions, for the perfect lattice as it is at 0 K, whether or not that survives to this temperature.", "The force constants were fitted to the forces in 70 randomly displaced supercells, with Born charges found by perturbation theory with PBEsol+U, on the crystal as relaxed in that, with a U of 2.4 eV on V.", "The forces are those of the ferromagnetic state that was calculated, at 0 K. Heat that the spins carry is left out, and so is their scattering of phonons. That scattering would lower the lattice's part, above all where the spins are disordered. In our test at 300 K, MnF₂, MnO and MnTe, and NiO and Fe₂O₃ with a U, came out at 0.7 to 1.4 times their measured conductivities, but Cr₂O₃ at 3.4 times.", "The strongest bonds set the cubic forces' share, which says little of a loosely held atom.", "The carriers' medians are weighted by the heat that each mode carries, and that of the free path needn't be the product of the other two. These medians follow whichever modes still carry the heat, so more scattering can raise them.", "Branches are counted from the lowest at each wavevector.", "The phonons' mesh has 315 wavevectors, and a listed mode's share of the heat is that of all its equivalent wavevectors together. The modes nearest Γ also stand for the longer waves that the mesh misses, so their shares, and those of the lowest frequencies, depend on the mesh.", "Tunnelling between branches is in the conductivity, and is left out of the shares of the heat and of the medians.", "An element's sites are numbered in the order in which the structure lists them.", "The heat capacity and the diffusivity too are the vibrations' alone.", "Wavevectors q are in the reciprocal axes of the conventional cell.", "The remaining notes are on the crystal's structure and ground state.", "In our tests on oxides, the gap in r²SCAN with a U missed measured ones by 0.5 eV on average, and was about as often too wide as too narrow.", "r²SCAN+U can choose the wrong magnetic order, or give one to a crystal that really has none.", "With a U, an order of the d orbitals can distort a crystal far more than it really does."], "caution": "The crystal's structure or ground state is in some doubt; see the notes after the results.", "structure": {"cell": {"a": 5.787, "b": 7.261, "c": 8.158, "alpha": 82.98, "beta": 81.17, "gamma": 71.27}, "sites": [["Y", "2i", 0.1805, 0.3525, 0.3456], ["Y", "2i", 0.2016, 0.8407, 0.8437], ["V", "2i", 0.2325, 0.8354, 0.4417], ["V", "2i", 0.2865, 0.3072, 0.8994], ["O", "2i", 0.0521, 0.0851, 0.3514], ["O", "2i", 0.0947, 0.6436, 0.4252], ["O", "2i", 0.1118, 0.1436, 0.9347], ["O", "2i", 0.1259, 0.5468, 0.835], ["O", "2i", 0.4163, 0.3035, 0.08], ["O", "2i", 0.4439, 0.7974, 0.6032], ["O", "2i", 0.483, 0.7788, 0.2488]], "relaxed_in": "r²SCAN+U (U = 1 eV on V)", "starting_structure": "a calculated one from the Materials Project"}, "values": {"conductivity_W_per_m_K": 3.4, "conductivity_by_axis_W_per_m_K": {"a": 3.4, "b": 3.2, "c": 3.4}, "principal_conductivities_W_per_m_K": [3.0, 3.4, 4.0], "isotopically_pure_conductivity_W_per_m_K": 3.4, "conductivity_in_100_nm_grains_W_per_m_K": 2.7, "conductivity_by_axis_within_one_100_nm_grain_W_per_m_K": {"a": 2.7, "b": 2.6, "c": 2.8}, "frequency_below_which_heat_is_carried_in_100_nm_grains_cm-1": {"50%": 68, "90%": 238}, "percent_of_heat_by_the_lowest_three_branches_in_100_nm_grains": 66, "lattice_thermal_diffusivity_mm2_per_s": 1.3, "isochoric_heat_capacity_MJ_per_m3_K": 2.63, "heat_carriers": {"median_free_path_nm": 20, "median_speed_km_per_s": 3.2, "median_lifetime_ps": 5.2, "percent_of_heat_capacity_that_carries_half_the_heat": 0.74}, "frequency_below_which_heat_is_carried_cm-1": {"50%": 59, "90%": 175}, "percent_of_heat_by_frequency_cm-1": {"0 to 50": 42, "50 to 100": 38, "100 to 150": 8, "150 to 200": 4, "200 to 250": 1, "250 to 300": 1, "300 to 350": 1, "350 to 400": 1, "over 400": 5}, "percent_of_heat_by_branch": {"1": 31, "2": 26, "3": 17, "4": 5, "5": 2, "6": 2, "7 to 66": 17}, "modes_that_carry_the_most_heat": [{"branch": 2, "at": "q = (0, 1/7, 0)", "equivalent_wavevectors": 2, "frequency_cm-1": 22, "speed_km_per_s": 3.2, "lifetime_ps": 59, "percent_of_heat": 3.0}, {"branch": 1, "at": "q = (0, 1/7, 0)", "equivalent_wavevectors": 2, "frequency_cm-1": 21, "speed_km_per_s": 3.6, "lifetime_ps": 43, "percent_of_heat": 2.8}, {"branch": 1, "at": "q = (1/9, 1/7, 0)", "equivalent_wavevectors": 2, "frequency_cm-1": 23, "speed_km_per_s": 3.8, "lifetime_ps": 36, "percent_of_heat": 2.5}, {"branch": 3, "at": "q = (0, 1/7, 0)", "equivalent_wavevectors": 2, "frequency_cm-1": 47, "speed_km_per_s": 6.6, "lifetime_ps": 10, "percent_of_heat": 2.2}, {"branch": 1, "at": "q = (0, 0, 1/5)", "equivalent_wavevectors": 2, "frequency_cm-1": 24, "speed_km_per_s": 3.2, "lifetime_ps": 31, "percent_of_heat": 2.0}, {"branch": 3, "at": "q = (1/9, 0, 0)", "equivalent_wavevectors": 2, "frequency_cm-1": 46, "speed_km_per_s": 6.6, "lifetime_ps": 8.4, "percent_of_heat": 1.7}, {"branch": 2, "at": "q = (0, 0, 1/5)", "equivalent_wavevectors": 2, "frequency_cm-1": 31, "speed_km_per_s": 4.1, "lifetime_ps": 16, "percent_of_heat": 1.7}, {"branch": 2, "at": "q = (1/9, 1/7, 0)", "equivalent_wavevectors": 2, "frequency_cm-1": 30, "speed_km_per_s": 4.1, "lifetime_ps": 19, "percent_of_heat": 1.6}], "heat_capacity_weighted_anharmonic_linewidth_percent_of_frequency": 3.9, "cubic_forces_at_classical_thermal_displacements_percent_of_harmonic": 23, "four_phonon_percent_of_heat_carrying_phonons_scattering": 12, "tunnelling_percent_of_conductivity": 18}, "ground_state": {"method": "r²SCAN+U", "program": "dft", "energy_above_hull_meV_per_atom": 79, "magnetic_order": "ferromagnetic", "kind_of_order_is_decided_in_this_method": false}, "notes_on_the_results": {"notes": ["The direction of the lowest principal value lies 38° from a.", "The conductivity would be 12% higher without four-phonon scattering, and unchanged in the relaxation-time approximation.", "Our own correction for the longest sound waves, which phono3py's mesh samples poorly, gives 12% of the conductivity.", "The grains' walls are taken to scatter every phonon. The conductivity in grains includes 0.63 W/(m K) of tunnelling, which was calculated again with the walls' scattering added to the modes' widths. The values by axis within one grain include tunnelling.", "Tunnelling isn't calculated again for the mean values without four-phonon scattering and with one isotope of each element, but is held at 0.62 W/(m K).", "By the fitted force constants, the lowest optical mode at Γ is 86 cm⁻¹, with 48% of its kinetic energy on Y (33% on Y2 and 15% on Y1), 41% on O (11% on O2) and 11% on V; and the lowest mode of the waves that double the cell, at q = (1/2, 0, 0), is 50 cm⁻¹, moving the atoms mostly along b, with 55% of its kinetic energy on Y (35% on Y1 and 20% on Y2), 24% on V (17% on V1) and 21% on O. A mode can be low because its atoms are heavy, so these shares needn't show which atom is held most loosely.", "A separate calculation of its harmonic spectrum, by frozen waves, found no imaginary mode at its own wavevectors.", "The remaining notes are on the crystal's structure and ground state.", "The crystal's relaxation began in space group C2/m with 11 atoms in the primitive cell, and didn't keep that symmetry.", "Another structure of this formula, one from the Materials Project in space group Fd-3m, lies 39 meV per atom below the crystal.", "The magnetic order is undecided, since an order that lay near or below parallel spins in rougher runs has no final run on this structure."]}, "run_times": {"this_property": ["Drawing of randomly displaced supercells: 5 s on 4 vCPUs (AMD EPYC).", "r²SCAN+U single point, 74 runs (spin-polarised): from 60 s (132 atoms, 3 k-points) to 37 min (220 atoms, 2×2×2 k-mesh) on 16 vCPUs (AMD EPYC), summing to 6.0 h.", "PBEsol+U single point, 5 runs (spin-polarised): from 16 s (44 atoms, 16 k-points) to 75 s (44 atoms, 96 k-points) on 16 vCPUs (AMD EPYC), summing to 3.2 min.", "PBEsol+U search for the lowest filling of the orbitals (44 atoms, 6 k-points, spin-polarised, light settings): 9.0 min on 4 vCPUs (AMD EPYC).", "PBEsol+U relaxation (44 atoms, 30 k-points, spin-polarised, 9 steps): 2.0 min on 16 vCPUs (AMD EPYC).", "PBEsol+U single point with band energies, 2 runs (22 atoms, 140 k-points, spin-polarised): 30 s (bands at 37 k-points) and 57 s (bands at 230 k-points) on 16 vCPUs (AMD EPYC).", "PBEsol+U DFPT permittivity and Born charges with their ground state (22 atoms, 72 k-points, further k-points of its own for the field's response, spin-polarised): 2.2 min on 16 vCPUs (AMD EPYC).", "phono3py and FourPhonon, phonon Boltzmann transport with three-phonon scattering and randomly sampled four-phonon processes, after a fit of force constants to given forces (22 atoms, 315 three-phonon q-points): 22 min on 16 vCPUs (AMD EPYC).", "Together these used 105 vCPU-hours."]}}